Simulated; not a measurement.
{"formula": "C36H30Ge2O2", "space_group": "P-1", "property": "electric field gradients and quadrupole couplings", "method": {"name": "r²SCAN+rVV10", "program": "dft", "known_error": "In our tests on 74 crystals, 83 quadrupole couplings of various elements lay typically 10% from the measured ones, and within 25% four times in five, though small ones can be far off."}, "notes": ["The gradients are for atoms at rest. Vzz is the tensor's principal value of largest size. A coupling is the size of eQVzz/h, for the isotope's tabulated quadrupole moment Q (Stone, IAEA, INDC(NDS)-0833, 2021). A site's number counts its element's sites in the structure's order.", "Our tests had no ²H. Where water or a CH₃, NH₃ or NH₄ group turns, a measured coupling is an average, and can be far smaller.", "The remaining notes are on the crystal's structure and ground state.", "In a crystal of molecules, the gap in r²SCAN+rVV10 was typically 35 to 45% narrower than by G₀W₀ in our tests."], "structure": {"cell": {"a": 8.47, "b": 9.434, "c": 11.097, "alpha": 65.43, "beta": 88.66, "gamma": 66.56}, "sites": [["Ge", "2i", 0.1739, 0.3679, 0.183], ["H", "2i", 0.0433, 0.2542, 0.8881], ["H", "2i", 0.043, 0.4496, 0.4127], ["H", "2i", 0.0251, 0.9718, 0.1243], ["H", "2i", 0.0467, 0.8204, 0.789], ["H", "2i", 0.1593, 0.6237, 0.4323], ["H", "2i", 0.1902, 0.251, 0.7003], ["H", "2i", 0.2422, 0.8981, 0.632], ["H", "2i", 0.3003, 0.7957, 0.4545], ["H", "2i", 0.2802, 0.0035, 0.9277], ["H", "2i", 0.3296, 0.9082, 0.1972], ["H", "2i", 0.3565, 0.0299, 0.4236], ["H", "2i", 0.3731, 0.2338, 0.5248], ["H", "2i", 0.453, 0.2597, 0.0216], ["H", "2i", 0.4341, 0.3845, 0.7375], ["H", "2i", 0.4975, 0.3904, 0.2518], ["C", "2i", 0.0121, 0.3192, 0.3016], ["C", "2i", 0.0204, 0.6258, 0.5977], ["C", "2i", 0.0698, 0.7781, 0.7103], ["C", "2i", 0.0897, 0.7172, 0.1458], ["C", "2i", 0.1286, 0.8443, 0.152], ["C", "2i", 0.1334, 0.6664, 0.5106], ["C", "2i", 0.1812, 0.8205, 0.6226], ["C", "2i", 0.2133, 0.764, 0.5231], ["C", "2i", 0.222, 0.5522, 0.1818], ["C", "2i", 0.2997, 0.8084, 0.1934], ["C", "2i", 0.3085, 0.1353, 0.7225], ["C", "2i", 0.3585, 0.9966, 0.8499], ["C", "2i", 0.386, 0.1634, 0.2197], ["C", "2i", 0.3931, 0.5174, 0.2239], ["C", "2i", 0.4323, 0.6446, 0.2297], ["C", "2i", 0.4108, 0.1254, 0.6239], ["C", "2i", 0.437, 0.0233, 0.3469], ["C", "2i", 0.49, 0.1525, 0.1213], ["O", "2i", 0.0806, 0.4202, 0.0163]], "relaxed_in": "r²SCAN+rVV10", "starting_structure": "a measured one from the Crystallography Open Database"}, "values": {"sites": {"Ge": {"Vzz_1e21_V_per_m2": 14.9, "asymmetry": 0.07, "isotope": "73Ge", "quadrupole_coupling_size_MHz": 70.4, "highest_NQR_line_MHz": 11.7}, "H1": {"Vzz_1e21_V_per_m2": 2.85, "asymmetry": 0.06, "isotope": "2H", "quadrupole_coupling_size_MHz": 0.197, "highest_NQR_line_MHz": 0.151}, "H2": {"Vzz_1e21_V_per_m2": 2.87, "asymmetry": 0.07, "isotope": "2H", "quadrupole_coupling_size_MHz": 0.198, "highest_NQR_line_MHz": 0.152}, "H3": {"Vzz_1e21_V_per_m2": 2.88, "asymmetry": 0.06, "isotope": "2H", "quadrupole_coupling_size_MHz": 0.199, "highest_NQR_line_MHz": 0.152}, "H4": {"Vzz_1e21_V_per_m2": 2.87, "asymmetry": 0.07, "isotope": "2H", "quadrupole_coupling_size_MHz": 0.198, "highest_NQR_line_MHz": 0.152}, "H5": {"Vzz_1e21_V_per_m2": 2.87, "asymmetry": 0.07, "isotope": "2H", "quadrupole_coupling_size_MHz": 0.198, "highest_NQR_line_MHz": 0.152}, "H6": {"Vzz_1e21_V_per_m2": 2.88, "asymmetry": 0.06, "isotope": "2H", "quadrupole_coupling_size_MHz": 0.199, "highest_NQR_line_MHz": 0.152}, "H7": {"Vzz_1e21_V_per_m2": 2.84, "asymmetry": 0.06, "isotope": "2H", "quadrupole_coupling_size_MHz": 0.196, "highest_NQR_line_MHz": 0.15}, "H8": {"Vzz_1e21_V_per_m2": 2.89, "asymmetry": 0.06, "isotope": "2H", "quadrupole_coupling_size_MHz": 0.2, "highest_NQR_line_MHz": 0.153}, "H9": {"Vzz_1e21_V_per_m2": 2.88, "asymmetry": 0.06, "isotope": "2H", "quadrupole_coupling_size_MHz": 0.199, "highest_NQR_line_MHz": 0.152}, "H10": {"Vzz_1e21_V_per_m2": 2.85, "asymmetry": 0.05, "isotope": "2H", "quadrupole_coupling_size_MHz": 0.197, "highest_NQR_line_MHz": 0.15}, "H11": {"Vzz_1e21_V_per_m2": 2.83, "asymmetry": 0.07, "isotope": "2H", "quadrupole_coupling_size_MHz": 0.196, "highest_NQR_line_MHz": 0.15}, "H12": {"Vzz_1e21_V_per_m2": 2.87, "asymmetry": 0.06, "isotope": "2H", "quadrupole_coupling_size_MHz": 0.198, "highest_NQR_line_MHz": 0.152}, "H13": {"Vzz_1e21_V_per_m2": 2.83, "asymmetry": 0.06, "isotope": "2H", "quadrupole_coupling_size_MHz": 0.196, "highest_NQR_line_MHz": 0.15}, "H14": {"Vzz_1e21_V_per_m2": 2.86, "asymmetry": 0.05, "isotope": "2H", "quadrupole_coupling_size_MHz": 0.197, "highest_NQR_line_MHz": 0.151}, "H15": {"Vzz_1e21_V_per_m2": 2.84, "asymmetry": 0.06, "isotope": "2H", "quadrupole_coupling_size_MHz": 0.196, "highest_NQR_line_MHz": 0.15}, "C1": {"Vzz_1e21_V_per_m2": 2.76, "asymmetry": 0.14}, "C2": {"Vzz_1e21_V_per_m2": 2.89, "asymmetry": 0.19}, "C3": {"Vzz_1e21_V_per_m2": 3.05, "asymmetry": 0.09}, "C4": {"Vzz_1e21_V_per_m2": 3.07, "asymmetry": 0.06}, "C5": {"Vzz_1e21_V_per_m2": 2.97, "asymmetry": 0.16}, "C6": {"Vzz_1e21_V_per_m2": 2.98, "asymmetry": 0.16}, "C7": {"Vzz_1e21_V_per_m2": 3.0, "asymmetry": 0.15}, "C8": {"Vzz_1e21_V_per_m2": 3.2, "asymmetry": 0.08}, "C9": {"Vzz_1e21_V_per_m2": 2.79, "asymmetry": 0.17}, "C10": {"Vzz_1e21_V_per_m2": 3.24, "asymmetry": 0.07}, "C11": {"Vzz_1e21_V_per_m2": 3.21, "asymmetry": 0.1}, "C12": {"Vzz_1e21_V_per_m2": 3.12, "asymmetry": 0.1}, "C13": {"Vzz_1e21_V_per_m2": 2.81, "asymmetry": 0.11}, "C14": {"Vzz_1e21_V_per_m2": 3.27, "asymmetry": 0.02}, "C15": {"Vzz_1e21_V_per_m2": 3.13, "asymmetry": 0.1}, "C16": {"Vzz_1e21_V_per_m2": 2.89, "asymmetry": 0.2}, "C17": {"Vzz_1e21_V_per_m2": 3.07, "asymmetry": 0.06}, "C18": {"Vzz_1e21_V_per_m2": 3.25, "asymmetry": 0.03}, "O": {"Vzz_1e21_V_per_m2": 28.2, "asymmetry": 0.6, "Vzz_axis": "towards a neighbouring O", "isotope": "17O", "quadrupole_coupling_size_MHz": 17.4, "highest_NQR_line_MHz": 4.92}}}, "ground_state": {"method": "r²SCAN+rVV10", "program": "dft", "energy_above_hull_meV_per_atom": 232, "magnetic_order": "none"}, "notes_on_the_results": {"notes": ["By Löwdin's projections, O's p orbital along the axis of Vzz holds 1.05 electrons, and the two across it 1.80 each on average. These counts move charge from anions to cations, so they compare only between sites with like neighbours, and to about 0.03 electron. In our tests such counts followed large changes of a gradient, but not always those of about 10%."]}, "run_times": {"this_property": ["r²SCAN+rVV10 single point with electric field gradients (70 atoms, 60 k-points): 33 s on 16 vCPUs (AMD EPYC).", "r²SCAN+rVV10 single point (70 atoms, 60 k-points): 50 s on 16 vCPUs (AMD EPYC).", "Together these used 22 vCPU-minutes."]}}